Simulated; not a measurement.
{"material": "amorphous Er₀.₇Zn₀.₃O₁.₃₅ on Si", "family": "amorphous insulators on silicon, germanium and other cubic channels", "design": {"channel": "Si", "host": "Er", "guest": "Zn", "share": 0.3, "nitrogen": 0}, "what": "one periodic stack of amorphous Er₀.₇Zn₀.₃O₁.₃₅ and Si(001), with two interfaces", "formula": "Er36Zn15O85Si88", "method": "A stack is periodic, with two abrupt interfaces on Si(001), and has no native oxide, interlayer, hydrogen or fixed charge. The insulator has just enough extra anions to take the electrons of the faces' cut bonds. The insulator was melted and quenched between the faces by the learned potential PET-MAD, with every mass set to 25 u, under restraints that keep the channel whole, its back bonds free of anions, the anions apart and the film unpolarised. Then r²SCAN relaxed it for up to about eight steps at one k-point, with the channel's inner planes held, and lined up the two sides by the potentials at their atoms. The insulator's edges are medians over 6 cells of the glass alone, which PET-MAD quenched and r²SCAN relaxed. They are from PBE0 with 1/ε∞ of exact exchange, in one snapshot of PET-MAD's zero-point and 300 K vibrations. The channel's edges are HSE06's at r²SCAN's lattice, with the valence edge raised as spin–orbit coupling raises r²SCAN's. The code is our DFT code, but for the channel's lattice and spin–orbit shift and the glass's ε∞, which are VASP's.", "check_against_measurements": {"summary": "This method failed its check, against internal photoemission from one group on 12 channels and photoemission from seven groups on silicon. Between channels, a change in the insulator's conduction edge over the channel's valence edge was 0.68 eV off (root mean square), where 0.5 was allowed and predicting no change gives 0.70. A change of insulator was 0.69 eV off for electrons, against 0.64, and 0.87 for holes, against 0.92. Without silica, both were about twice as far off as predicting no change. Against internal photoemission, the conduction edges of insulators other than silica lay 0.5 eV too low on silicon, on average, and 0.5 eV too high on germanium. Barriers for holes were 0.7 eV too high on average, and Al₂O₃'s and HfO₂'s on silicon 0.9 to 2.3 eV too high. Nine of the alloy channels weren't compared, SiGe among them. The channel's gap, which the barrier for electrons subtracts, is unchecked, as are the density, the permittivity and the bonds.", "properties": {}}, "known_limit": "Where our DFT code holds a lanthanide's 4f shell in the core, it uses pslibrary's PAW files with an added f projector. That projector was set by agreement with VASP, so a repeat in VASP isn't wholly independent.", "caveats": ["The potential feels no long-range field, and it sets where the ions near the interface end up, and so the interface's dipole. Melting eight pairs again in r²SCAN moved their mean barriers by up to 0.7 eV, and the standard errors leave that out.", "A stack has a gap if r²SCAN gives it over 0.3 eV at its one k-point. The others are averaged in, and the mean is unsound if they are the majority.", "The learned potential treated Er as Y. DFT has Er with its 4f shell in the core, so the edges leave out any 4f levels.", "By our own rule, a cell is partly crystallised if its cations' strongest Bragg peak is over half a perfect crystal's. Glassy ones have 0.15 to 0.4 of it, and some lie between.", "The hybrid's gaps of these glasses can miss those of real films by about 2 eV either way. Silica's is 9.9 eV against a measured 8.9 (Afanas'ev and Stesmans, 2000)."], "this_stack": {"electron_barrier_ev": 0.838, "hole_barrier_ev": 2.89, "r2scan_gap_at_one_k_point_ev": 1.188}, "mean_of_all_stacks": {"electron_barrier_ev": 0.82, "hole_barrier_ev": 2.91, "percent_with_a_gap": 100.0}, "partly_crystallised": false, "strongest_bragg_peak_of_the_cations": 0.211, "mean_atom_of_the_channel_faces": {"bonds_to_insulator_anions": 2.062, "bonds_to_insulator_cations": 0.0, "bonds_along_the_face": 0.0, "share_with_under_four_bonds": 0.0}, "largest_force_left_ev_angstrom": 0.079, "quench_ps": 14.4, "structure_from_learned_potential": {"lattice_angstrom": [[10.88, 0.0, 0.0], [0.0, 10.88, 0.0], [0.0, 0.0, 32.185]], "sites_fractional": [["Si", 0.9722, 0.9875, 0.4234], ["Si", 0.272, 0.2802, 0.4209], ["Si", 0.0278, 0.5148, 0.4271], ["Si", 0.2252, 0.7323, 0.4225], ["Si", 0.5214, 0.0228, 0.4212], ["Si", 0.7281, 0.2285, 0.4252], ["Si", 0.478, 0.4866, 0.4256], ["Si", 0.7671, 0.7801, 0.4222], ["Si", 0.1269, 0.3815, 0.3796], ["Si", 0.3784, 0.1321, 0.3799], ["Si", 0.1202, 0.8793, 0.3813], ["Si", 0.3744, 0.6278, 0.3815], ["Si", 0.6227, 0.3766, 0.3838], ["Si", 0.8699, 0.128, 0.3806], ["Si", 0.6269, 0.881, 0.3786], ["Si", 0.8757, 0.6229, 0.3857], ["Si", 0.0007, 0.2514, 0.3391], ["Si", 0.2509, 0.002, 0.3392], ["Si", 0.9971, 0.7477, 0.3396], ["Si", 0.2521, 0.5036, 0.3374], ["Si", 0.5039, 0.2545, 0.3379], ["Si", 0.7516, 0.0031, 0.3367], ["Si", 0.5002, 0.7513, 0.3387], ["Si", 0.7506, 0.5009, 0.341], ["Si", 0.125, 0.125, 0.2958], ["Si", 0.375, 0.375, 0.2958], ["Si", 0.125, 0.625, 0.2958], ["Si", 0.375, 0.875, 0.2958], ["Si", 0.625, 0.125, 0.2958], ["Si", 0.875, 0.375, 0.2958], ["Si", 0.625, 0.625, 0.2958], ["Si", 0.875, 0.875, 0.2958], ["Si", 0.0, 0.0, 0.2535], ["Si", 0.25, 0.25, 0.2535], ["Si", 0.0, 0.5, 0.2535], ["Si", 0.25, 0.75, 0.2535], ["Si", 0.5, 0.0, 0.2535], ["Si", 0.75, 0.25, 0.2535], ["Si", 0.5, 0.5, 0.2535], ["Si", 0.75, 0.75, 0.2535], ["Si", 0.125, 0.375, 0.2113], ["Si", 0.375, 0.125, 0.2113], ["Si", 0.125, 0.875, 0.2113], ["Si", 0.375, 0.625, 0.2113], ["Si", 0.625, 0.375, 0.2113], ["Si", 0.875, 0.125, 0.2113], ["Si", 0.625, 0.875, 0.2113], ["Si", 0.875, 0.625, 0.2113], ["Si", 0.0, 0.25, 0.169], ["Si", 0.25, 0.0, 0.169], ["Si", 0.0, 0.75, 0.169], ["Si", 0.25, 0.5, 0.169], ["Si", 0.5, 0.25, 0.169], ["Si", 0.75, 0.0, 0.169], ["Si", 0.5, 0.75, 0.169], ["Si", 0.75, 0.5, 0.169], ["Si", 0.125, 0.125, 0.1268], ["Si", 0.375, 0.375, 0.1268], ["Si", 0.125, 0.625, 0.1268], ["Si", 0.375, 0.875, 0.1268], ["Si", 0.625, 0.125, 0.1268], ["Si", 0.875, 0.375, 0.1268], ["Si", 0.625, 0.625, 0.1268], ["Si", 0.875, 0.875, 0.1268], ["Si", 0.0021, 0.9991, 0.0839], ["Si", 0.2504, 0.2475, 0.0823], ["Si", 0.9995, 0.4988, 0.0844], ["Si", 0.2597, 0.7408, 0.0853], ["Si", 0.5095, 0.9903, 0.0833], ["Si", 0.7544, 0.2445, 0.0858], ["Si", 0.499, 0.5002, 0.0837], ["Si", 0.748, 0.7513, 0.0807], ["Si", 0.1187, 0.3742, 0.0402], ["Si", 0.3806, 0.1124, 0.0429], ["Si", 0.1353, 0.8697, 0.046], ["Si", 0.3849, 0.6272, 0.0381], ["Si", 0.6249, 0.365, 0.0454], ["Si", 0.8774, 0.1249, 0.041], ["Si", 0.6258, 0.8712, 0.0327], ["Si", 0.8731, 0.6169, 0.0399], ["Si", 0.9748, 0.268, 0.9961], ["Si", 0.2743, 0.9695, 0.0011], ["Si", 0.0235, 0.7351, 0.005], ["Si", 0.2313, 0.5141, 0.9995], ["Si", 0.5213, 0.2218, 0.0026], ["Si", 0.741, 0.0317, 0.9927], ["Si", 0.4815, 0.7686, 0.9798], ["Si", 0.7592, 0.4657, 0.0006], ["O", 0.1292, 0.3532, 0.8258], ["Er", 0.469, 0.7706, 0.5988], ["O", 0.7867, 0.2783, 0.4681], ["Er", 0.7693, 0.2323, 0.8085], ["O", 0.1454, 0.1064, 0.8858], ["O", 0.8936, 0.369, 0.5431], ["O", 0.0031, 0.4478, 0.4705], ["Er", 0.9815, 0.5445, 0.5581], ["Er", 0.6452, 0.0262, 0.5666], ["Er", 0.3013, 0.7543, 0.713], ["O", 0.4032, 0.0871, 0.8988], ["Zn", 0.7722, 0.8133, 0.8141], ["O", 0.806, 0.2114, 0.6633], ["Er", 0.1935, 0.7695, 0.5369], ["O", 0.9259, 0.5862, 0.9026], ["Er", 0.6112, 0.4914, 0.8266], ["Er", 0.4828, 0.2176, 0.8541], ["Zn", 0.9647, 0.8577, 0.7275], ["Zn", 0.4599, 0.7115, 0.8972], ["O", 0.2441, 0.3682, 0.7313], ["O", 0.6849, 0.4338, 0.628], ["Er", 0.4933, 0.7549, 0.4867], ["O", 0.9253, 0.8038, 0.7851], ["O", 0.188, 0.1457, 0.6229], ["Er", 0.5618, 0.541, 0.6748], ["Er", 0.5091, 0.0015, 0.6859], ["Zn", 0.1765, 0.1223, 0.5615], ["O", 0.4373, 0.8324, 0.8589], ["O", 0.6174, 0.1199, 0.7337], ["O", 0.4157, 0.6536, 0.9503], ["Zn", 0.3546, 0.4812, 0.7556], ["O", 0.4522, 0.9594, 0.4607], ["O", 0.6456, 0.7117, 0.6369], ["O", 0.8003, 0.9098, 0.5794], ["Er", 0.4852, 0.7597, 0.7934], ["O", 0.4473, 0.2816, 0.964], ["Zn", 0.2712, 0.459, 0.8444], ["O", 0.2617, 0.8166, 0.5979], ["O", 0.8739, 0.2195, 0.7526], ["O", 0.9032, 0.6943, 0.7012], ["O", 0.3731, 0.3818, 0.4375], ["Zn", 0.1662, 0.3269, 0.5988], ["Zn", 0.8039, 0.101, 0.7121], ["Er", 0.9727, 0.4608, 0.8503], ["O", 0.1173, 0.846, 0.8823], ["O", 0.4496, 0.8966, 0.7438], ["Er", 0.7047, 0.3936, 0.5204], ["Er", 0.7989, 0.7731, 0.526], ["O", 0.175, 0.2971, 0.54], ["Er", 0.303, 0.2727, 0.6741], ["O", 0.5848, 0.8076, 0.9421], ["O", 0.8118, 0.0314, 0.9464], ["O", 0.6227, 0.913, 0.8117], ["O", 0.3722, 0.8743, 0.9794], ["O", 0.9038, 0.6344, 0.6142], ["Er", 0.8781, 0.2627, 0.6022], ["O", 0.6726, 0.1233, 0.8644], ["O", 0.395, 0.85, 0.6621], ["O", 0.5885, 0.5951, 0.8849], ["O", 0.983, 0.1336, 0.5589], ["O", 0.9865, 0.8034, 0.961], ["Er", 0.8369, 0.81, 0.6469], ["Er", 0.4854, 0.4564, 0.9304], ["Er", 0.1022, 0.6704, 0.918], ["O", 0.3427, 0.346, 0.6115], ["Zn", 0.7303, 0.5837, 0.6022], ["O", 0.6973, 0.7515, 0.4658], ["O", 0.9039, 0.2521, 0.8631], ["O", 0.5297, 0.3859, 0.5507], ["O", 0.4925, 0.3341, 0.6822], ["O", 0.6892, 0.4569, 0.7238], ["O", 0.0121, 0.5631, 0.7931], ["O", 0.4237, 0.5854, 0.6179], ["O", 0.3302, 0.0883, 0.6976], ["O", 0.1423, 0.8973, 0.7121], ["Er", 0.2624, 0.2227, 0.9309], ["O", 0.7025, 0.2161, 0.5669], ["O", 0.1261, 0.6274, 0.4358], ["Er", 0.0134, 0.258, 0.4988], ["O", 0.3885, 0.6811, 0.5371], ["O", 0.6778, 0.5201, 0.9626], ["O", 0.8023, 0.4335, 0.8125], ["O", 0.8208, 0.9348, 0.7], ["O", 0.1998, 0.0337, 0.9632], ["Er", 0.3607, 0.4808, 0.5576], ["Zn", 0.9638, 0.9826, 0.5836], ["Er", 0.7499, 0.6742, 0.919], ["O", 0.8745, 0.8793, 0.438], ["Er", 0.0663, 0.3238, 0.7606], ["O", 0.6354, 0.1404, 0.9802], ["O", 0.6701, 0.662, 0.7935], ["O", 0.2713, 0.7934, 0.4667], ["Zn", 0.2475, 0.6453, 0.6212], ["O", 0.1764, 0.5772, 0.57], ["O", 0.2101, 0.2118, 0.4601], ["Er", 0.7668, 0.2314, 0.9132], ["O", 0.3569, 0.351, 0.8838], ["O", 0.8545, 0.3578, 0.9795], ["O", 0.017, 0.8973, 0.6291], ["Zn", 0.8133, 0.3447, 0.7011], ["O", 0.1589, 0.5879, 0.862], ["O", 0.541, 0.0672, 0.6202], ["Er", 0.2004, 0.9553, 0.6461], ["O", 0.1109, 0.1289, 0.7837], ["Er", 0.252, 0.0158, 0.7578], ["Er", 0.0932, 0.7365, 0.8163], ["Zn", 0.074, 0.1862, 0.8398], ["O", 0.4066, 0.5333, 0.8103], ["O", 0.4394, 0.6148, 0.7278], ["O", 0.6246, 0.122, 0.438], ["Zn", 0.5371, 0.0312, 0.7785], ["O", 0.1914, 0.6296, 0.6758], ["O", 0.9931, 0.7337, 0.5291], ["O", 0.758, 0.5866, 0.5421], ["O", 0.1271, 0.6285, 0.9874], ["O", 0.5759, 0.3019, 0.797], ["Er", 0.8412, 0.5852, 0.7575], ["O", 0.0311, 0.0498, 0.4642], ["O", 0.3844, 0.0754, 0.8104], ["Zn", 0.5818, 0.3011, 0.7345], ["O", 0.62, 0.3493, 0.8888], ["O", 0.9548, 0.4403, 0.7177], ["O", 0.5266, 0.5514, 0.4673], ["Er", 0.0117, 0.555, 0.6668], ["O", 0.2606, 0.448, 0.9554], ["O", 0.0261, 0.2092, 0.9531], ["O", 0.7695, 0.821, 0.8755], ["O", 0.2553, 0.8159, 0.7882], ["O", 0.5836, 0.846, 0.5409], ["Er", 0.2419, 0.0114, 0.4667], ["Er", 0.0263, 0.9966, 0.9295], ["Er", 0.6128, 0.9397, 0.882], ["O", 0.0219, 0.4011, 0.6199], ["Er", 0.5534, 0.2905, 0.6111], ["Er", 0.2868, 0.9693, 0.8624], ["O", 0.2175, 0.9803, 0.5297]]}, "structure_after_r2scan": {"lattice_angstrom": [[10.88, 0.0, 0.0], [0.0, 10.88, 0.0], [0.0, 0.0, 32.185]], "sites_fractional": [["Si", 0.9711, 0.9869, 0.4234], ["Si", 0.2727, 0.2791, 0.4216], ["Si", 0.0264, 0.5109, 0.4269], ["Si", 0.2205, 0.7286, 0.424], ["Si", 0.5181, 0.0227, 0.4216], ["Si", 0.7242, 0.228, 0.4276], ["Si", 0.47, 0.4924, 0.4258], ["Si", 0.7647, 0.7811, 0.4253], ["Si", 0.1274, 0.3801, 0.3797], ["Si", 0.3775, 0.1322, 0.38], ["Si", 0.1189, 0.8776, 0.3822], ["Si", 0.3679, 0.6281, 0.3809], ["Si", 0.6212, 0.3796, 0.3862], ["Si", 0.8673, 0.1294, 0.3819], ["Si", 0.6253, 0.8793, 0.3801], ["Si", 0.8728, 0.623, 0.3876], ["Si", 0.9997, 0.2505, 0.3393], ["Si", 0.25, 0.0008, 0.3394], ["Si", 0.9954, 0.746, 0.3401], ["Si", 0.25, 0.5019, 0.3368], ["Si", 0.5049, 0.2557, 0.3386], ["Si", 0.7505, 0.0023, 0.3374], ["Si", 0.4989, 0.7506, 0.339], ["Si", 0.7496, 0.5004, 0.3415], ["Si", 0.125, 0.125, 0.2958], ["Si", 0.375, 0.375, 0.2958], ["Si", 0.125, 0.625, 0.2958], ["Si", 0.375, 0.875, 0.2958], ["Si", 0.625, 0.125, 0.2958], ["Si", 0.875, 0.375, 0.2958], ["Si", 0.625, 0.625, 0.2958], ["Si", 0.875, 0.875, 0.2958], ["Si", 0.0, 0.0, 0.2535], ["Si", 0.25, 0.25, 0.2535], ["Si", 0.0, 0.5, 0.2535], ["Si", 0.25, 0.75, 0.2535], ["Si", 0.5, 0.0, 0.2535], ["Si", 0.75, 0.25, 0.2535], ["Si", 0.5, 0.5, 0.2535], ["Si", 0.75, 0.75, 0.2535], ["Si", 0.125, 0.375, 0.2113], ["Si", 0.375, 0.125, 0.2113], ["Si", 0.125, 0.875, 0.2113], ["Si", 0.375, 0.625, 0.2113], ["Si", 0.625, 0.375, 0.2113], ["Si", 0.875, 0.125, 0.2113], ["Si", 0.625, 0.875, 0.2113], ["Si", 0.875, 0.625, 0.2113], ["Si", 0.0, 0.25, 0.169], ["Si", 0.25, 0.0, 0.169], ["Si", 0.0, 0.75, 0.169], ["Si", 0.25, 0.5, 0.169], ["Si", 0.5, 0.25, 0.169], ["Si", 0.75, 0.0, 0.169], ["Si", 0.5, 0.75, 0.169], ["Si", 0.75, 0.5, 0.169], ["Si", 0.125, 0.125, 0.1268], ["Si", 0.375, 0.375, 0.1268], ["Si", 0.125, 0.625, 0.1268], ["Si", 0.375, 0.875, 0.1268], ["Si", 0.625, 0.125, 0.1268], ["Si", 0.875, 0.375, 0.1268], ["Si", 0.625, 0.625, 0.1268], ["Si", 0.875, 0.875, 0.1268], ["Si", 0.0025, 0.9991, 0.084], ["Si", 0.2502, 0.2484, 0.0821], ["Si", 0.9981, 0.5006, 0.0842], ["Si", 0.2603, 0.7406, 0.0854], ["Si", 0.5097, 0.9905, 0.0826], ["Si", 0.7536, 0.2458, 0.0855], ["Si", 0.4984, 0.5005, 0.0833], ["Si", 0.7483, 0.7517, 0.08], ["Si", 0.1197, 0.3784, 0.0406], ["Si", 0.3805, 0.1138, 0.0421], ["Si", 0.1371, 0.8711, 0.0462], ["Si", 0.3834, 0.6268, 0.0374], ["Si", 0.6251, 0.367, 0.0443], ["Si", 0.8808, 0.1281, 0.0413], ["Si", 0.6286, 0.8729, 0.031], ["Si", 0.8737, 0.6189, 0.0381], ["Si", 0.9795, 0.2712, 0.9971], ["Si", 0.2762, 0.968, 0.0003], ["Si", 0.0285, 0.7375, 0.0042], ["Si", 0.2306, 0.5156, 0.9986], ["Si", 0.5227, 0.2224, 0.0014], ["Si", 0.7472, 0.0368, 0.9929], ["Si", 0.4819, 0.7642, 0.9816], ["Si", 0.7601, 0.4645, 0.9985], ["O", 0.1077, 0.3616, 0.822], ["Er", 0.4594, 0.7777, 0.6014], ["O", 0.7804, 0.2723, 0.4721], ["Er", 0.7615, 0.2377, 0.8116], ["O", 0.1448, 0.113, 0.8854], ["O", 0.9056, 0.3577, 0.5478], ["O", 0.9993, 0.4336, 0.4686], ["Er", 0.9777, 0.5376, 0.5671], ["Er", 0.6509, 0.025, 0.5712], ["Er", 0.2893, 0.7626, 0.7137], ["O", 0.4031, 0.0805, 0.8974], ["Zn", 0.7623, 0.8161, 0.813], ["O", 0.8065, 0.2163, 0.6618], ["Er", 0.1932, 0.7662, 0.5371], ["O", 0.9123, 0.5972, 0.9005], ["Er", 0.5942, 0.4906, 0.8242], ["Er", 0.4761, 0.2161, 0.8544], ["Zn", 0.9556, 0.8653, 0.7305], ["Zn", 0.4484, 0.7123, 0.8984], ["O", 0.2189, 0.3735, 0.727], ["O", 0.6755, 0.4393, 0.6378], ["Er", 0.4878, 0.7636, 0.4883], ["O", 0.9225, 0.8324, 0.7892], ["O", 0.1699, 0.1481, 0.6247], ["Er", 0.5411, 0.5492, 0.6775], ["Er", 0.4938, 0.0063, 0.6863], ["Zn", 0.1589, 0.1061, 0.5626], ["O", 0.4242, 0.8294, 0.8583], ["O", 0.6047, 0.1221, 0.7311], ["O", 0.4197, 0.6457, 0.9516], ["Zn", 0.3321, 0.4829, 0.7535], ["O", 0.4472, 0.9588, 0.461], ["O", 0.6342, 0.7128, 0.6397], ["O", 0.7881, 0.8966, 0.5856], ["Er", 0.4729, 0.7638, 0.7928], ["O", 0.4499, 0.2771, 0.9615], ["Zn", 0.2568, 0.459, 0.8445], ["O", 0.2511, 0.8174, 0.5981], ["O", 0.8679, 0.2088, 0.7586], ["O", 0.8968, 0.6944, 0.7053], ["O", 0.3721, 0.3817, 0.439], ["Zn", 0.1702, 0.3284, 0.5964], ["Zn", 0.7972, 0.1117, 0.7127], ["Er", 0.9584, 0.4706, 0.8491], ["O", 0.1084, 0.8524, 0.8807], ["O", 0.4388, 0.8997, 0.7432], ["Er", 0.7183, 0.3766, 0.5276], ["Er", 0.7807, 0.7631, 0.5324], ["O", 0.1594, 0.2757, 0.5407], ["Er", 0.2922, 0.2755, 0.6732], ["O", 0.5787, 0.8051, 0.9402], ["O", 0.8214, 0.0402, 0.9472], ["O", 0.6075, 0.9125, 0.8109], ["O", 0.3703, 0.8689, 0.9792], ["O", 0.8993, 0.6287, 0.6208], ["Er", 0.9037, 0.2349, 0.6025], ["O", 0.6642, 0.1204, 0.8653], ["O", 0.3817, 0.8555, 0.6623], ["O", 0.5726, 0.5901, 0.8824], ["O", 0.972, 0.098, 0.5581], ["O", 0.9942, 0.8148, 0.9614], ["Er", 0.8342, 0.8119, 0.6506], ["Er", 0.4778, 0.4531, 0.9288], ["Er", 0.0835, 0.6802, 0.9159], ["O", 0.3442, 0.3454, 0.6109], ["Zn", 0.7244, 0.5839, 0.6082], ["O", 0.6966, 0.7551, 0.4701], ["O", 0.8924, 0.2587, 0.8651], ["O", 0.5426, 0.3957, 0.5579], ["O", 0.4773, 0.3398, 0.6832], ["O", 0.668, 0.4621, 0.7259], ["O", 0.9865, 0.5823, 0.7952], ["O", 0.4135, 0.593, 0.621], ["O", 0.3217, 0.0959, 0.6982], ["O", 0.1363, 0.9054, 0.7121], ["Er", 0.2597, 0.2231, 0.9322], ["O", 0.7114, 0.2161, 0.5728], ["O", 0.1222, 0.6242, 0.4398], ["Er", 0.0142, 0.2501, 0.4973], ["O", 0.3902, 0.6888, 0.5408], ["O", 0.6766, 0.512, 0.9594], ["O", 0.7881, 0.4369, 0.8129], ["O", 0.8188, 0.943, 0.7002], ["O", 0.2044, 0.0307, 0.9612], ["Er", 0.375, 0.4936, 0.5629], ["Zn", 0.9688, 0.9246, 0.5735], ["Er", 0.7297, 0.6705, 0.9155], ["O", 0.873, 0.8806, 0.4392], ["Er", 0.0477, 0.3125, 0.759], ["O", 0.6394, 0.1431, 0.9793], ["O", 0.6554, 0.6624, 0.7926], ["O", 0.2699, 0.7897, 0.4683], ["Zn", 0.2322, 0.649, 0.6217], ["O", 0.1756, 0.5731, 0.5687], ["O", 0.2114, 0.2084, 0.4607], ["Er", 0.7532, 0.2297, 0.9128], ["O", 0.3464, 0.3467, 0.883], ["O", 0.8579, 0.3565, 0.9786], ["O", 0.0088, 0.8932, 0.6307], ["Zn", 0.7817, 0.3698, 0.6887], ["O", 0.1451, 0.5904, 0.8618], ["O", 0.5406, 0.0702, 0.6222], ["Er", 0.1846, 0.9561, 0.6465], ["O", 0.1118, 0.1322, 0.784], ["Er", 0.2466, 0.0184, 0.7574], ["Er", 0.0812, 0.746, 0.8169], ["Zn", 0.0681, 0.1931, 0.8402], ["O", 0.392, 0.5239, 0.8082], ["O", 0.4228, 0.6218, 0.7292], ["O", 0.6207, 0.121, 0.4396], ["Zn", 0.5303, 0.0349, 0.7774], ["O", 0.1812, 0.6367, 0.6771], ["O", 0.9838, 0.7594, 0.5406], ["O", 0.7667, 0.5744, 0.548], ["O", 0.1283, 0.63, 0.9834], ["O", 0.5686, 0.297, 0.7978], ["Er", 0.8222, 0.5781, 0.7575], ["O", 0.0325, 0.05, 0.4641], ["O", 0.3769, 0.0752, 0.8105], ["Zn", 0.5712, 0.3023, 0.7354], ["O", 0.6095, 0.3468, 0.887], ["O", 0.9297, 0.4359, 0.7186], ["O", 0.5065, 0.5701, 0.4667], ["Er", 0.0061, 0.5535, 0.6723], ["O", 0.2657, 0.4399, 0.9565], ["O", 0.0442, 0.2126, 0.9559], ["O", 0.7503, 0.8186, 0.874], ["O", 0.2448, 0.8175, 0.7866], ["O", 0.5807, 0.8502, 0.5439], ["Er", 0.2391, 0.0093, 0.4673], ["Er", 0.0285, 0.0046, 0.9301], ["Er", 0.5969, 0.9376, 0.8799], ["O", 0.0258, 0.4029, 0.6218], ["Er", 0.558, 0.291, 0.6153], ["Er", 0.2806, 0.9736, 0.8615], ["O", 0.2169, 0.9711, 0.5295]]}, "definitions": "The barrier for holes is the channel's valence edge less the insulator's, and that for electrons is the insulator's conduction edge less the channel's. By our own rule, the glass's valence edge passes over one filled level for every 20 anions, which in oxides usually puts it 0.2 to 0.7 eV under the highest, and with nitrogen can put it further. Its conduction edge passes over up to as many empty levels that are spread over fewer than ten atoms.", "run_times": ["r²SCAN and HSE06 on the channel's crystal in our DFT code (8 atoms): 26 s on 16 vCPUs (Intel Xeon).", "melt, quench and vibrations of the glass with PET-MAD, 6 runs (108 atoms): 1,760 to 2,204 s each on 4 vCPUs (AMD EPYC).", "r²SCAN relaxation of the glass in our DFT code, 6 runs (108 atoms): 135 to 1,040 s each on 16 vCPUs (AMD EPYC, Intel Xeon).", "levels of the glass in our DFT code, once with HSE06 and twice with dielectric-dependent PBE0, 6 runs (108 atoms): 291 to 541 s each on 16 vCPUs (AMD EPYC, Intel Xeon).", "melt and quench of the insulator on the channel with PET-MAD, 10 runs (224 atoms): 713 to 1,513 s each on 16 vCPUs (AMD EPYC, Intel Xeon).", "r²SCAN relaxation of the stack in our DFT code, 10 runs (224 atoms): 163 to 412 s each on 16 vCPUs (AMD EPYC, Intel Xeon)."]}